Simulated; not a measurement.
{"formula": "MgZr2Ir3", "space_group": "P4/mmm", "property": "Mössbauer parameters", "of": {"nucleus": "193Ir"}, "method": {"name": "r²SCAN", "program": "dft", "known_error": "These runs use's own PAW data, which differ from the ground state's."}, "notes": ["Spin–orbit coupling is left out, which can move the gradients at and beside Ir. In our tests it moved some heavy elements' by next to nothing, and Bi's in Bi₂Se₃ by over half."], "caution": "Some of these results are doubtful; see the notes after them.", "values": {"sites": {"Ir1": {"isomer_shift_mm_per_s": 1.16, "quadrupole_splitting_mm_per_s": 0.19, "Vzz_1e21_V_per_m2": 1.25, "asymmetry": 0, "Vzz_axis": "along c"}, "Ir2": {"isomer_shift_mm_per_s": 0.84, "quadrupole_splitting_mm_per_s": 0.1}}, "mean_isomer_shift_mm_per_s": 0.95}, "structure": {"cell": {"a": 3.16, "c": 10.171}, "sites": [["Mg", "1a", 0, 0, 0], ["Zr", "2g", 0, 0, 0.3216], ["Ir", "1d", 0.5, 0.5, 0.5], ["Ir", "2h", 0.5, 0.5, 0.162]], "relaxed_in": "r²SCAN", "starting_structure": "a guess, made by putting other elements into a known structure and scaling its cell"}, "ground_state": {"method": "r²SCAN", "program": "dft", "energy_above_hull_meV_per_atom": 84, "magnetic_order": "none"}, "notes_on_the_results": {"notes": ["The parameters are for atoms at rest. Velocities are for the γ ray of 73 keV. The splitting has the sign of eQVzz, for the ground level's tabulated quadrupole moment Q of +751 mb (Stone, IAEA, INDC(NDS)-0833, 2021). A site's number counts its element's sites in the structure's order.", "At Ir1, a coarser mesh of k-points changes the quadrupole splitting by 0.03 mm/s.", "At Ir2, a coarser mesh of k-points changes the quadrupole splitting by 0.03 mm/s.", "So its gradient, in 10²¹ V/m², isn't given as a value: Vzz = +0.68 along c and η = 0.", "By Löwdin's projections in the DFT code, Ir1's d orbitals hold 8.04 electrons, and dxy + dx²−y² − (dxz + dyz)/2 − dz² is −0.13, with z along the axis of Vzz; Ir2's d orbitals hold 8.23 electrons, and dxy + dx²−y² − (dxz + dyz)/2 − dz² is −0.12, with z along the axis of Vzz. These counts move charge from anions to cations, so they compare only between sites with like neighbours, and to about 0.03 electron. A positive imbalance makes Vzz more positive, but uneven p orbitals, which aren't counted, often outweigh it.", "The isomer shift is against Ir metal, from the density at the nucleus by a straight line that is fitted to the measured shifts of 7 sites. So few sites make the known error itself unsure, and five of them are complex ions, which we calculated in salts of our own choice.", "The remaining notes are on the crystal's structure and ground state.", "Started from a learned potential's guess instead, DFT relaxes the crystal into another form, with space group P4/mmm and 17.00 Å³ per atom, which is 22 meV per atom lower, and which the energy above the hull doesn't count."]}, "run_times": {"this_property": ["r²SCAN single point with electric field gradients (6 atoms, 3,888 k-points): 2.2 min on 4 vCPUs (Intel Xeon).", "r²SCAN single point with electric field gradients on a coarser k-mesh as a check (6 atoms, 1,800 k-points): 26 s on 4 vCPUs (Intel Xeon).", "r²SCAN single point (6 atoms, 864 k-points): 13 s on 4 vCPUs (AMD EPYC).", "Together these used 11 vCPU-minutes."]}}